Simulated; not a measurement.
{"formula": "SrAu4Sn", "space_group": "F-43m", "property": "Mössbauer parameters", "of": {"nucleus": "119Sn"}, "method": {"name": "r²SCAN", "program": "dft", "known_error": "In our tests its isomer shifts missed 27 measured ones by 0.12 mm/s on average, and its splittings were typically a quarter off, and too large for tin(II)."}, "notes": ["The parameters are for atoms at rest. Velocities are for the γ ray of 23.87 keV.", "The isomer shift is against CaSnO₃ or SnO₂, from the density at the nucleus by a straight line that is fitted to the measured shifts of 27 sites. How well it ranks similar crystals hasn't been tested.", "The values leave out spin–orbit coupling."], "values": {"sites": {"Sn": {"isomer_shift_mm_per_s": 2.54, "quadrupole_splitting_mm_per_s": 0}}}, "structure": {"cell": {"a": 8.017}, "sites": [["Sr", "4a", 0, 0, 0], ["Au", "16e", 0.6249, 0.6249, 0.6249], ["Sn", "4c", 0.25, 0.25, 0.25]], "relaxed_in": "r²SCAN", "starting_structure": "a calculated one from the Alexandria database"}, "ground_state": {"method": "r²SCAN", "program": "dft", "energy_above_hull_meV_per_atom": 92, "magnetic_order": "none"}, "notes_on_the_results": {"notes": ["By Löwdin's projections, Sn's valence shell holds 1.59 s and 2.92 p electrons. These counts move charge from anions to cations, so they compare only between sites with like neighbours, and to about 0.03 electron. In a few test crystals an s electron was worth about +3.6 mm/s of shift, and a p electron −0.4."]}, "run_times": {"this_property": ["r²SCAN single point with electric field gradients, 2 runs (6 atoms): 10 s (11×11×11 k-mesh) and 38 s (15×15×15 k-mesh) on 4 vCPUs.", "r²SCAN single point (6 atoms, 9×9×9 k-mesh): 13 s on 4 vCPUs (AMD EPYC).", "Together these used 4.1 vCPU-minutes."]}}